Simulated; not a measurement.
{"formula": "CuZn2AlS4", "space_group": "I-42m", "property": "point defect", "of": {"defect": "Mg on Al's site"}, "method": {"name": "r²SCAN supercell at one k-point, searched from several starting structures in PBEsol, corrected for its size, and set against HSE06's band edges", "program": "VASP 6.6.1, with our DFT code for the band edges and the permittivity, and pydefect 0.10.1 for the correction", "known_error": "Twenty-four acceptors' levels were 0.26 eV from measured ones on average, and mostly too deep, and localised holes were up to 0.8 eV too deep; formation energies were 0.5 eV off for Schottky and Frenkel pairs, nearly all in halides, and a like calculation of neutral oxygen vacancies was 0.8 eV off."}, "notes": ["Charges from +1 to −1 were calculated, in a supercell of 48 atoms whose images lie 10.0 Å apart. There, at one mean-value k-point, away from Γ, VASP relaxed six defect structures with PBEsol, and then, with r²SCAN, the best at each charge that the defect held. A relaxation stops, often at its first step in the second functional, once it is predicted to gain under 4 meV more in the first or 8 meV in the second, and that gain is counted. One that runs out of steps may have up to 50 meV left. The size correction (after Kumagai and Oba) uses a static permittivity of 8.3.", "The remaining notes are on the crystal's structure and ground state.", "r²SCAN puts Cu's and Ag's filled d levels too high, so such a compound's gap is typically 0.6 to 1.1 eV too narrow, and can close."], "caution": "Some of these results are doubtful; see the notes after them.", "structure": {"cell": {"a": 5.343, "c": 10.63}, "sites": [["Cu", "2a", 0, 0, 0], ["Zn", "4d", 0, 0.5, 0.25], ["Al", "2b", 0, 0, 0.5], ["S", "8i", 0.2463, 0.2463, 0.3786]], "relaxed_in": "r²SCAN", "starting_structure": "a calculated one, made by putting other elements into a structure from the Materials Project or the Crystallography Open Database and relaxing it with the learned potential PET-OMat"}, "values": {"host_band_gap_eV": 3.08, "stable_charges": [0, -1], "further_charges_may_be_stable": true, "transition_levels": [{"charges": "0/-1", "above_valence_band_eV": 0.52, "below_conduction_band_eV": 2.56, "kind": "hole localised at the defect"}], "formation_energy_with_fermi_level_at_valence_band_top_eV": {"0": 1.05, "-1": 1.57}, "formation_energy_with_fermi_level_in_mid_gap_eV": 0.03, "growth_for_these_energies": {"favours_the_defect": "most", "chemical_potentials_from_elements_at_0_K_eV": {"Mg": -3.35, "Al": -3.27}, "in_equilibrium_with": ["solid ZnS from the Materials Project", "solid MgS from the Materials Project", "solid Cu₃AlS₄ from our own calculations"]}, "unpaired_electrons": {"0": 1, "-1": 0}, "capture_of_a_carrier": {"charge_before": 0, "captures": "electron", "zero_phonon_line_eV": 2.56, "relaxation_energy_eV": 0.14, "mean_phonon_energy_meV": null, "huang_rhys_factor": null, "classical_barrier_to_nonradiative_capture_eV": null, "emission_peak_if_radiative_eV": 2.42, "emission_width_at_300_K_eV": 0.2}}, "ground_state": {"method": "r²SCAN", "program": "our DFT code", "energy_above_hull_meV_per_atom": 1, "magnetic_order": "none"}, "notes_on_the_results": {"notes": ["Aligned by the mean electrostatic potential, HSE06's valence-band top lies 0.75 eV below r²SCAN's, and its conduction-band bottom 0.12 eV above r²SCAN's, whose gap is 2.21 eV with the supercell's settings. Unless it is said below, a deep level stays put while those edges move, so its depth changes by that edge's shift.", "At the level (0/−1) the hole is localised on and around one Cu (one with 4 S neighbours). Its energy is taken from the orbital that it empties, in the distorted cell with that orbital filled, since r²SCAN would spread it out, and moves with the valence-band top from r²SCAN to HSE06. It isn't known whether the defect can turn positive, since no starting structure put a second hole into the first one's distortion.", "At a charge of −1, it has 4 S at 2.39 Å, where Al had 4 S at 2.26 Å. At a charge of 0 the defect has the localised hole. 32% of its orbital is on one Cu, with 29% on another Cu, 6.5 Å away. The first Cu's 4 bonds to S, of 2.27 to 2.31 Å, change by between −0.02 and +0.02 Å.", "At a charge of 0 the defect can capture an electron from the conduction-band bottom, which frees 2.56 eV. The atoms then move, by 0.9 amu^½ Å in mass-weighted distance, and give 0.14 eV to phonons, so the emission peaks at 2.42 eV. Of that relaxation, 0.09 eV is the correction for the cell's size, mostly for the ions' polarisation beyond it. The motion and its forces are only those within the cell. They relax too little within the cell for the phonons' energy to be told from noise, but by a classical estimate the band is 0.20 eV wide at half its height at 300 K. As it came, that energy is 35 meV, for a Huang–Rhys factor of 4.0, which is only for information. The two states' parabolas cross 10.5 eV up, which is the classical barrier to capture without light. Any error in HSE06's gap passes into these energies. With so little relaxation the barrier can't be told from noise either. In our tests in GaN, this method's emission peaks were 0.15 to 0.9 eV too low.", "With the Fermi level less than 1.51 eV below the conduction-band bottom its energy is below zero, so it would form until it had pushed the Fermi level back.", "Only the nearest neighbours are listed, so longer bonds may be left out. HSE06 often makes so wide a gap too narrow, by a few tenths of an eV or, in the widest, by over 2 eV, so levels may lie further from one edge or both than is given, and one just inside the true gap may be missed. The edges' error also passes into the formation energies of charged states, and of those with a shallow or localised carrier."]}, "run_times": {"this_property": ["Our DFT code, r²SCAN single point (8 atoms, 75 k-points): 4 s on 4 vCPUs (AMD EPYC).", "Our DFT code, HSE06 single point (8 atoms, 75 k-points): 24 s on 16 vCPUs (AMD EPYC).", "Our DFT code, r²SCAN single point with band energies (8 atoms, 147 k-points, bands at 4 k-points): 7 s on 4 vCPUs (AMD EPYC).", "Our DFT code, r²SCAN DFPT Γ-point phonons, permittivity and Born charges with their ground state (8 atoms, 5×5×5 k-mesh, further k-points of its own for the field's response): 45 s on 4 vCPUs (AMD EPYC 9R45).", "pydefect, finite-size charge corrections, 10 runs: 2 to 3 s each on 4 vCPUs (AMD EPYC), summing to 27 s.", "Its runs, timed or not, include those on the perfect crystal, and any on an element, but not those behind its hull of competing phases."]}}